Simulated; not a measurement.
{"formula": "CdS2O7", "space_group": "P2_1/c", "property": "effective masses", "method": {"name": "r²SCAN without spin–orbit coupling or phonons, as the bare bands' conductivity masses, averaged over each edge's carriers at 300 K", "program": "The DFT code and BoltzTraP2 26.3.1", "known_error": "We have no test on bands as narrow as its holes', whose masses depend strongly on the functional, and whose real carriers often hop as small polarons, while in our tests the electrons' masses of 12 semiconductors were 8% off HSE06's."}, "notes": ["A carrier's mass is the harmonic mean over directions.", "The distance to the next band is the least at one k-point, among the states within 0.1 eV of the edge.", "Coordinates of k are in the reciprocal axes of the conventional cell.", "The remaining notes are on the crystal's structure and ground state.", "The gap in r²SCAN is typically 20 to 30% too narrow, by our tests."], "values": {"electron_mass_mₑ": 0.67, "electron_masses_by_direction_mₑ": {"at 4° from the normal to the ab plane": 0.64, "across that direction": 0.69}, "electron_density_of_states_mass_mₑ": 0.66, "effective_density_of_conduction_states_at_300_K_per_cm3": 1.4e+19, "conduction_bottom_at": "Γ", "distance_to_the_next_conduction_band_eV": 0.5, "hole_mass_mₑ": 7.2, "hole_masses_by_direction_mₑ": {"at 3° from the normal to the ab plane": 3.6, "along b": 10, "at 3° from a": 24}, "hole_density_of_states_mass_mₑ": 10, "effective_density_of_valence_states_at_300_K_per_cm3": 8e+20, "valence_top_at": "near k = (0.31, 0, −0.32)", "distance_to_the_next_valence_band_eV": 0.0}, "structure": {"cell": {"a": 5.201, "b": 13.012, "c": 9.682, "beta": 121.1}, "sites": [["Cd", "4e", 0.1337, 0.1534, 0.3299], ["S", "4e", 0.2774, 0.6825, 0.5877], ["S", "4e", 0.3654, 0.0228, 0.6914], ["O", "4e", 0.0055, 0.6726, 0.432], ["O", "4e", 0.1824, 0.5129, 0.2547], ["O", "4e", 0.2367, 0.1099, 0.5832], ["O", "4e", 0.238, 0.7412, 0.7028], ["O", "4e", 0.3254, 0.5636, 0.6516], ["O", "4e", 0.4555, 0.209, 0.9158], ["O", "4e", 0.4718, 0.5583, 0.1313]], "relaxed_in": "r²SCAN", "starting_structure": "a calculated one from the Materials Project"}, "ground_state": {"method": "r²SCAN", "program": "dft", "energy_above_hull_meV_per_atom": 0, "magnetic_order": "none"}, "run_times": {"this_property": ["r²SCAN single point with band energies, 7 runs (40 atoms, 24 k-points): from 8 s (bands at 1 k-point) to 85 s (bands at 320 k-points) on 16 vCPUs (AMD EPYC), summing to 4.5 min.", "BoltzTraP2, band interpolation and Boltzmann transport (40 atoms, 11 bands, 488 irreducible k-points): 13 s on 4 vCPUs (AMD EPYC).", "Together these used 73 vCPU-minutes."]}}